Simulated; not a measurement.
{"film": "amorphous In–Ga–Zn oxide (In:Ga:Zn = 4:2:3)", "defect": "one H in an oxygen vacancy", "method": "Plane-wave PAW DFT in VASP 6.6.1, with the potentials In_d, Ga_d_GW, Zn, O and H, at 450 eV, in a periodic amorphous cell of about 72 metal atoms, made self-consistent at the one k-point (¼, ¼, ¼). Each run begins with a rough one in PBEsol, which in a charged cell gives a BRMIX warning, as it starts from neutral atoms. Every run is a single point at a structure that r²SCAN relaxed in our DFT code, in a cell that a learned potential had quenched. A defect's structure is a minimum from a search about one site. It needn't be the lowest there, nor its charge the stable one. The cell has one defect for about 100 O, and a uniform background cancels any charge. Its O are matched to the perfect film's by the least movement, which also names any vacant site, and a distance from the defect is from the nearest of that site and its H. r²SCAN and LAK are meta-GGAs, and HSE06 is a screened hybrid. A shift is a core electron's binding energy, as XPS sees it, less its element's mean in the perfect cell. An initial-state shift has no hole, and is that of the depth of r²SCAN's 1s level, for the metals too. A shift with the hole comes from the cost in total energy of taking an electron from one atom's O 1s, In 3d, Ga 2p or Zn 2p shell and out of the cell, while the valence electrons relax, without spin, and the atoms and the other core electrons are held. That cost less the 1s level's depth is set against its mean over eight O, or two atoms of that metal, drawn at random from the perfect cell, and the difference is added to the initial-state shift. A defect's cell is aligned with the perfect one on the levels of the half of the atoms that lie furthest from the defect. The atoms described are any hydroxyl's O, the nearest metal to any H on metal and, where electrons are trapped, the nearby metal or pair of metals whose spheres gain most s electrons in r²SCAN. Beside an H, those must also match the metals that hold the electrons in our DFT code. If that leaves no O or no metal, the most changed one is added, which is that within 4 Å whose 1s level the defect moves most, up or down. In, Ga and Zn count as bonded to O within 2.65, 2.35 and 2.5 Å, and to H within 2.45, 2.2 and 2.25, and H to O within 1.3.", "film's_making": "The film is modelled by 6 cubic, periodic and stoichiometric cells of 168 atoms, with no surface and no hydrogen of their own. A learned potential cooled each from a melt, at 10 K/ps from 1,900 to 700 K, at no pressure. 2 more of this film's cells were dropped for beginning to crystallise. r²SCAN relaxed the cells to zero pressure, though a cube keeps a shear stress of about 1 GPa, and aged them: it put a vacancy (neutral, and +2) or a proton at each O, or a hydride beside each metal atom, relaxed, undid that and relaxed again, and kept any form that was over 0.04 eV lower with no O–O or metal–metal bond. A wider search can still find lower ones. A sputtered or ALD film isn't made so, and its structure may differ.", "known_errors": "An initial-state shift can have the wrong sign beside a defect: in our first 450 or so defects, r²SCAN's hole added 0.4 to 1.0 eV at a hydroxyl, and took 0.3 to 1.0 eV from a metal with trapped electrons, 0.2 ± 0.1 from a hydride's metal and 0.1 ± 0.2 from an O beside a vacancy. Beside a charged defect that was alone, with no free carriers, the shifts would be roughly 0.2 eV higher for each positive charge and lower for each negative one, which can be 100% of them, and that isn't added. The few drawn atoms leave the zero of the shifts with a hole unsure by about 0.04 eV, or 8% of a shift of 0.5 eV. In five defects' cells, a cutoff of 600 eV or four k-points moved r²SCAN's shifts by at most 0.01 eV, or 2% of their mean size. Between gases, such shifts were within about 5% of those of PySCF with all electrons, though each metal had only two or three gases. No larger cell was tried, and no second code has repeated a film.", "lab_check": "Against hydroxyls' measured O 1s shifts in eight crystalline hydroxides and oxyhydroxides, r²SCAN's were 14% (0.16 eV) off on average, mostly too small, which passes our bar of 25%. LAK's and HSE06's were 12% off. In amorphous InGaZnO₄, ZnGa₂O₄ and ZnAl₂O₄, seven separations of O 1s from a metal's line, less the same in that metal's own oxide, were 92% (0.23 eV) off in r²SCAN, which misses that bar, though the sources themselves scatter by 0.1 to 0.3 eV. The shifts of metal–metal bonds in GaSe and InSe had the right sign and were 33% too small, but are too few for a test. No shift at a vacancy or a hydride was checked.", "series": "XPS shifts: single H atoms in oxygen vacancies in amorphous In–Ga–Zn oxide (In:Ga:Zn = 4:2:3)", "cell": {"name": "cell 6, site 86", "atoms_with_no_defect": "In32 Ga16 Zn24 O96", "side_Å": 13.03, "film's_density_g/cm³": 6.04}, "charge": "−1", "hydrogen_is": "H on metal", "metals_about_the_vacant_site_in_the_perfect_film": "InGaZn", "atoms_within_4_Å_of_the_defect_or_described_below,_by_their_numbers_in_this_cell,_xyz_in_Å": "the vacant site: 0.05 0.22 0.20; H 167: 0.00 0.00 0.00; Ga 47: -1.13 -1.06 -0.15; Zn 53: -0.84 2.07 -1.22; In 9: 0.89 0.51 2.61; O 157: -1.89 2.22 0.46; O 85: -1.21 0.09 2.75; O 126: -0.95 -2.67 0.76; O 144: -1.94 -1.42 -1.74; Zn 62: 1.87 2.55 0.50; O 76: -2.79 -0.83 0.79; O 146: 1.77 -1.44 2.15; O 159: 0.31 1.44 -2.74; O 100: 2.72 0.99 1.63; O 123: 0.75 2.70 2.10; O 120: 3.01 -1.21 -0.58; O 137: 0.61 3.35 -0.78; In 25: -3.07 1.04 1.63; Ga 37: 3.27 -0.85 1.21; Zn 58: -1.78 -1.84 2.50; O 141: -2.45 1.61 -2.11; Zn 61: -0.97 3.50 1.49; O 81: 3.04 2.09 -0.96; Zn 64: 3.46 0.28 -1.65; In 18: 0.79 -3.34 1.75; In 24: -0.68 -2.53 -3.16", "about_this_form": ["In r²SCAN this form's highest filled level lies over the conduction edge or within 0.3 eV of it, so in a larger cell the band may take its electrons.", "Its H is bonded as at charge +1, and metals nearby trap the two further electrons. Except in Ga-rich films with no In, such forms nearly always lie over their site's form at +1 in HSE06, even with the Fermi level at the conduction edge."], "atoms": [{"line": "O 1s of atom 141", "is": "the most changed O within 4 Å", "neighbours_(and_how_many_O_each_metal_has)": "Ga at 1.79 Å (4 O), Zn at 1.90 Å (4 O), Zn at 1.90 Å (4 O)", "from_the_defect_Å": 3.62, "in_the_perfect_film": "Ga at 1.83 Å (5 O), Zn at 1.89 Å (4 O), Zn at 1.92 Å (5 O)", "moved_from_there_Å": 0.27, "initial-state_shift_in_r²SCAN_eV": -0.66, "of_which_the_change_from_the_perfect_film_eV": 0.28, "shift_with_the_hole_eV": {"r²SCAN": -0.45, "LAK": -0.48, "HSE06": -0.51}}, {"line": "Ga 2p of atom 47", "is": "the nearest metal to an H on metal", "neighbours": "O at 1.82, 1.86 and 1.93 Å; H at 1.56 Å; nearest metal Zn at 2.84 Å", "from_the_defect_Å": 1.56, "in_the_perfect_film": "O at 1.83, 1.83, 1.87 and 1.92 Å; nearest metal Zn at 2.92 Å", "moved_from_there_Å": 0.2, "initial-state_shift_in_r²SCAN_eV": 0.45, "of_which_the_change_from_the_perfect_film_eV": 0.46, "shift_with_the_hole_eV": {"r²SCAN": 0.26, "LAK": 0.27, "HSE06": 0.21}}, {"line": "In 3d of atom 24", "is": "a metal with a share of the trapped electrons", "neighbours": "O at 2.13, 2.20, 2.20 and 2.52 Å; nearest metal In at 2.96 Å", "from_the_defect_Å": 4.1, "in_the_perfect_film": "O at 2.05, 2.09, 2.11, 2.13 and 2.25 Å; nearest metal Zn at 3.14 Å", "moved_from_there_Å": 0.74, "s_electrons_gained_in_r²SCAN": 0.17, "initial-state_shift_in_r²SCAN_eV": 0.12, "of_which_the_change_from_the_perfect_film_eV": 0.33, "shift_with_the_hole_eV": {"r²SCAN": -0.61, "LAK": -0.63, "HSE06": -0.73}}], "other_atoms_within_4_Å": {"columns": "the atom (and its neighbours), its distance from the defect in Å, its initial-state shift in r²SCAN, and the change in that from the perfect film, in eV", "rows": ["Zn 53 (4 O, was 5 O) 2.50 -0.24 0.50", "In 9 (5 O, was 6 O) 2.57 0.48 0.25", "O 157 (InZn2, was InGaZn2) 2.81 -0.51 0.06", "O 85 (In3Zn) 2.85 0.45 0.04", "O 126 (In2GaZn) 2.94 0.14 -0.05", "O 144 (In2GaZn, was InGaZn) 2.97 0.06 0.15", "Zn 62 (4 O) 2.98 0.47 0.10", "O 76 (In2GaZn) 3.02 0.35 0.15", "O 146 (In2Ga) 3.09 0.10 -0.08", "O 159 (InGaZn) 3.11 -0.34 0.12", "O 100 (In2GaZn) 3.13 0.47 0.20", "O 123 (In2Zn2) 3.21 0.35 0.02", "O 120 (Ga2Zn) 3.30 -0.03 -0.08", "O 137 (InZn3) 3.33 -0.23 0.04", "In 25 (5 O) 3.53 -0.01 0.10", "Ga 37 (5 O) 3.54 0.18 -0.09", "Zn 58 (5 O) 3.58 0.06 0.06", "Zn 61 (4 O) 3.68 -0.33 -0.05", "O 81 (InZn3) 3.71 0.01 0.04", "Zn 64 (4 O) 3.84 -0.02 -0.10", "In 18 (6 O) 3.86 -0.20 0.03"]}, "initial-state_shifts_in_r²SCAN_of_the_cell's_95_O": {"mean_change_from_the_perfect_film_of_the_13_within_4_Å_eV": 0.07, "greatest_eV": {"here": 0.74, "at_the_same_sites_in_the_perfect_film": 0.78}, "number_over_+0.8_eV": {"here": 0, "at_the_same_sites_in_the_perfect_film": 0}}, "rough_addition_to_the_shifts_beside_the_defect_if_it_were_alone,_with_no_background_or_free_carriers,_as_a_point_charge_in_the_film's_calculated_static_permittivity_eV": -0.2, "mean_seconds_for_one_hole_on_16_vCPUs,_with_the_last_two_starting_from_r²SCAN's_orbitals": {"the start in PBEsol": 281, "r²SCAN": 459, "LAK": 631, "HSE06": 2919}, "run_times": ["r²SCAN ground state, with core levels and field gradients, in VASP, 2 runs (168 atoms): 496 to 727 s each on 16 vCPUs (AMD EPYC, Intel Xeon).", "single points with a core hole in r²SCAN, then LAK, then HSE06, in VASP, 3 runs (168 atoms): 3,489 to 5,181 s each on 16 vCPUs (AMD EPYC, Intel Xeon).", "LAK ground state, with core levels and field gradients, in VASP (168 atoms): 750 s on 16 vCPUs (Intel Xeon).", "HSE06 ground state, with core levels and field gradients, in VASP (168 atoms): 3,474 s on 16 vCPUs (Intel Xeon)."]}